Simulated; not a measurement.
{"formula": "Sr2Cu2CoO2S2", "space_group": "I4/mmm", "property": "vacancy", "of": {"defect": "Sr vacancy", "charge": 0}, "method": {"name": "r²SCAN supercell, relaxed in a fixed cell", "program": "dft", "known_error": "In 25 pure metals the vacancy's energy was 0.3 eV from the measured one on average and up to 1.1 eV off, and five vacancies other than O's in compounds with a gap were 0.2 to 1.1 eV too low; no alloy or metallic compound was checked, and of magnetic compounds only two oxides, whose O vacancies were 0.3 and 0.9 eV too high."}, "notes": ["It is in an antiferromagnetic supercell of 72 atoms that repeats every 11.0 Å.", "In the compound the chemical potential of Sr is at most its element's, and wherever it is lower, the vacancy costs less by as much.", "Only the neutral defect was calculated, though in a crystal with a gap a charged one may cost less.", "The remaining notes are on the crystal's structure and ground state.", "r²SCAN can choose the wrong magnetic order, or give one to a crystal that really has none.", "r²SCAN puts the magnetic metals Cr, Fe and Co too low in energy beside many of their compounds, so this crystal's energy above the hull may be too high."], "caution": "Some of these results are doubtful; see the notes after them.", "structure": {"cell": {"a": 3.94, "c": 18.192}, "sites": [["Sr", "4e", 0, 0, 0.4076], ["Cu", "4d", 0, 0.5, 0.25], ["Co", "2a", 0, 0, 0], ["O", "4c", 0, 0.5, 0], ["S", "4e", 0, 0, 0.174]], "relaxed_in": "r²SCAN", "starting_structure": "a measured one from the Crystallography Open Database"}, "values": {"formation_energy_with_its_atom_put_in_its_element_eV": 4.92, "the_same_with_no_atom_moved_eV": 5.94, "element_as": "fcc Sr (space group Fm-3m, ferromagnetic in r²SCAN, unlike the real metal; the moments lower that metal by about 8 meV per Sr atom)", "change_of_net_moment_muB": null}, "ground_state": {"method": "r²SCAN", "program": "dft", "energy_above_hull_meV_per_atom": 65, "magnetic_order": "antiferromagnetic"}, "notes_on_the_results": {"notes": ["Relaxing moves the nearest atoms: 4 O by 0.13 Å outwards on average.", "It has a net moment of 1.69 μB. This cell's electrons don't divide between the spins in whole numbers, as a lone defect's would, so its moment is unsure. The crystal's gap in r²SCAN is 1.36 eV, and the vacancy leaves 1.0 empty states in it, about 0.3 eV above the valence band, and 1.0 empty states in it, about 0.7 eV above the valence band, and 1.0 empty states in it, about 1.0 eV above the valence band, and 1.0 holes in the valence band or near it. Further empty levels lie down to about 0.3 eV under the conduction band. Electrons or holes crowd the band of so small a cell, and an estimate of that, 0.05 eV, has been taken off the energy.", "Many real oxides, nitrides and halides trap a hole on one or two anions beside a cation's vacancy, and a functional without exact exchange tends to spread it. So such a vacancy's empty levels may lie much deeper in the gap, and nothing here shows that it is a shallow acceptor.", "A learned potential (PET-OMat) gave DFT its first guess, and found no other low minimum by pushing the atoms around this vacancy. Four further starting structures for DFT had a new bond between two of the vacancy's anions. One of those gave the lowest form, though those anions moved apart again. Also relaxed: the same site from a starting structure with bonded anions, 0.05 eV higher (its largest move is Co's 0.23 Å); the same site from its first guess, 0.10 eV higher (its largest move is O's 0.18 Å).", "The remaining notes are on the crystal's structure and ground state.", "In its magnetic order, a distortion strains the crystal by up to 0.9%, which is averaged out in the structure that is given.", "Without a U, the gap in r²SCAN of a compound with moments on an open d shell can be several times too narrow."]}, "run_times": {"this_property": ["The learned potential PET-OMat, relaxations of a supercell with a vacancy (71 atoms, 1 defect position): 36 s on 16 vCPUs (AMD EPYC).", "r²SCAN relaxation in a fixed cell, 6 runs (6 k-points, spin-polarised): from 98 s (71 atoms, 6 steps) to 14 min (71 atoms, 21 steps) on 16 vCPUs, summing to 41 min.", "r²SCAN single point, 11 runs (spin-polarised): from 96 s (72 atoms, 18 k-points) to 9.0 min (71 atoms, 18 k-points) on 16 vCPUs, summing to 50 min.", "r²SCAN single point, 2 runs (18 atoms, spin-polarised): 61 s (24 k-points) and 1.7 min (72 k-points) on 4 vCPUs (Intel Xeon).", "Together these used 25 vCPU-hours.", "Its runs, timed or not, include those on the perfect crystal, but not any shared ones behind its element's energy."]}}